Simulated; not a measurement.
{"formula": "Co2Sc2O7", "space_group": "I4_1/a", "property": "magnetic ordering temperature, exchange couplings and magnons", "method": {"name": "r²SCAN+U (U = 2.3 eV on Co) fit to collinear orders' energies, with a classical Monte Carlo", "program": "The DFT code and UppASD 6.0.2", "known_error": "On oxides and fluorides with a U it was mostly too low, and came within a quarter of the measured ordering temperature for 7 of 9 in our first test but only 1 of 11 in a second, where it gave 0.1 to 2 times the measured one, and it was far too high for a ferromagnetic iodide."}, "notes": ["These values belong to the calculated collinear order, which may well not be the real one, and another order would have others.", "The couplings are from the energies of collinear orders, with the relaxed crystal held. 21 runs were made, in cells of up to 44 atoms. The k-meshes have 24 to 48 points.", "The Curie–Weiss temperature is much rougher than an ordering temperature, and can have the wrong sign where couplings compete.", "A coupling's neighbours are the number of such pairs that an atom of its first site has, on average.", "With the same couplings, quantum spins S would have mean-field and Curie–Weiss temperatures (S + 1)/S times as large as these classical ones.", "With a U the couplings and magnons may still be too strong. Classical spins order too low, which can hide that in the temperature.", "The remaining notes are on the crystal's structure and ground state.", "In our tests on oxides, the gap in r²SCAN with a U missed measured ones by 0.5 eV on average, and was about as often too wide as too narrow.", "r²SCAN+U can choose the wrong magnetic order, or give one to a crystal that really has none.", "With a U, an order of the d orbitals can distort a crystal far more than it really does."], "caution": "Some of these results are doubtful; see the notes after them.", "structure": {"origin_choice": 2, "cell": {"a": 6.701, "c": 9.494}, "sites": [["Co", "8c", 0, 0, 0], ["Sc", "8d", 0, 0, 0.5], ["O", "4b", 0, 0.25, 0.625], ["O", "8e", 0, 0.25, 0.3335], ["O", "16f", 0.2087, 0.0404, 0.1281]], "relaxed_in": "r²SCAN+U (U = 2.3 eV on Co)", "starting_structure": "a guess, made by putting other elements into another crystal's structure, and relaxing or resizing it with learned potentials"}, "values": {"neel_temperature_K": 5.0, "mean_field_temperature_K": 22, "curie_weiss_temperature_K": -62, "model_keeps_the_order": true, "magnon_bandwidth_meV": 20, "fastest_magnon_speed_km_per_s": 7.9, "mean_spins_with_what_they_induce_μB": {"Co": 1.0}, "chief_couplings": [{"pair": "Co–Co", "distance_Å": 3.35, "neighbours": 2, "spins": "opposed", "J_meV": -2.51}, {"pair": "Co–Co", "distance_Å": 3.35, "neighbours": 4, "spins": "half opposed", "J_meV": -2.32}, {"pair": "Co–Co", "distance_Å": 5.81, "neighbours": 4, "spins": "half opposed", "J_meV": -0.22}, {"pair": "Co–Co", "distance_Å": 5.81, "neighbours": 4, "spins": "opposed", "J_meV": -0.16}, {"pair": "Co–Co", "distance_Å": 5.81, "neighbours": 4, "spins": "half opposed", "J_meV": 0.07}, {"pair": "Co–Co", "distance_Å": 6.71, "neighbours": 2, "spins": "parallel", "J_meV": 0.28}, {"pair": "Co–Co", "distance_Å": 6.71, "neighbours": 2, "spins": "parallel", "J_meV": -0.25}, {"pair": "Co–Co", "distance_Å": 6.71, "neighbours": 2, "spins": "parallel", "J_meV": -0.08}, {"pair": "Co–Co", "distance_Å": 6.71, "neighbours": 2, "spins": "parallel", "J_meV": -0.07}, {"pair": "Co–Co", "distance_Å": 6.71, "neighbours": 2, "spins": "parallel", "J_meV": 0.05}, {"pair": "Co–Co", "distance_Å": 6.71, "neighbours": 2, "spins": "parallel", "J_meV": -0.04}, {"pair": "Co–Co", "distance_Å": 7.49, "neighbours": 2, "spins": "opposed", "J_meV": -0.08}, {"pair": "Co–Co", "distance_Å": 7.49, "neighbours": 4, "spins": "half opposed", "J_meV": -0.05}]}, "ground_state": {"method": "r²SCAN+U", "program": "dft", "energy_above_hull_meV_per_atom": 67, "magnetic_order": "antiferromagnetic"}, "notes_on_the_results": {"notes": ["They are fitted to E = −Σ J e·e over pairs of unit vectors, so a positive J favours parallel spins. There are 13 couplings, out to 7.5 Å, which take in those of longer bonds. The fit has no separate term for one bond within that reach, at 7.49 Å, so its coupling is either missing or taken in by others. The fit misses the energies by 0.01 meV per spin, where those energies span 11 meV per spin.", "All of one atom's couplings add up to: Co +5.62 meV. In such a sum each counts as positive where it favours this order. In the model, parallel spins lie 11 meV per spin above this order, with the structure held.", "This order isn't quite stable in the model, but cooling it in UppASD finds nothing that is lower by a thousandth of its energy.", "Couplings that oppose this order cancel 52% of those that favour it. The Monte Carlo's figure is sensitive to errors in that share.", "The magnons are from linear spin-wave theory without anisotropy. The lowest branch's long waves travel at up to 0.96 km/s. Another branch, with little or no gap, reaches 7.9 km/s, by the same theory in our own scripts. The second is taken as the magnons' speed.", "The remaining notes are on the crystal's structure and ground state.", "The crystal's structure is within 0.1 Å of space group Fd-3m.", "The crystal's relaxation began in space group Fd-3m with 22 atoms in the primitive cell, and didn't keep that symmetry."]}, "run_times": {"this_property": ["r²SCAN+U single point, 19 runs (spin-polarised): from 13 s (22 atoms, 48 k-points) to 56 s (44 atoms, 30 k-points) on 16 vCPUs (AMD EPYC), summing to 11 min.", "r²SCAN+U single point, 2 runs (22 atoms, 48 k-points, spin-polarised): 26 to 32 s each on 4 vCPUs (AMD EPYC).", "UppASD, classical Heisenberg Monte Carlo temperature scan with the model's ground state and spin waves (4 spins and 72 couplings per cell, supercells of some thousands of spins): 50 s on 16 vCPUs (AMD EPYC).", "Together these used 3.3 vCPU-hours."]}}